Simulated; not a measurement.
{"formula": "KBS3", "space_group": "P2_1/c", "property": "refractive index and optical absorption", "method": {"name": "r²SCAN by independent particles, moved to HSE06's gap, without excitons, local fields, phonons or spin–orbit coupling", "program": "dft", "known_error": "In our tests on 54 crystals with direct gaps over 1.2 eV, it missed the refractive index measured below the gap by 3% on average, while Abbe numbers were about a quarter too high, and absorption near the edge was often only half the measured."}, "notes": ["The onsets share the error of HSE06's gap. In our tests on 150 semiconductors to which it gave 1 to 4 eV, HSE06 missed the measured gap by 0.3 eV on average, and was up to about 1 eV too narrow in ionic ones.", "Coordinates of k are in the reciprocal axes of the conventional cell.", "The remaining notes are on the crystal's structure and ground state.", "The gap in r²SCAN is typically 20 to 30% too narrow, by our tests."], "structure": {"cell": {"a": 6.889, "b": 11.593, "c": 5.827, "beta": 104.16}, "sites": [["K", "4e", 0.2466, 0.0818, 0.2954], ["B", "4e", 0.2027, 0.7316, 0.2043], ["S", "4e", 0.0454, 0.6949, 0.8966], ["S", "4e", 0.3085, 0.5933, 0.3656], ["S", "4e", 0.435, 0.6754, 0.685]], "relaxed_in": "r²SCAN", "starting_structure": "a guess, made by putting other elements into another crystal's structure, and relaxing or resizing it with learned potentials"}, "values": {"refractive_index_at_long_wavelengths": 2.02, "electronic_permittivity": 4.1, "refractive_index_at_589_nm": 2.08, "refractive_index_at_589_nm_by_polarisation": {"at 3° from a": 1.96, "along b": 2.01, "nearly perpendicular to the ab plane": 2.27}, "birefringence_at_long_wavelengths": 0.267, "birefringence_at_589_nm": 0.309, "abbe_number": 23, "onset_of_direct_absorption_at_1_per_μm_eV": 3.65, "onset_above_band_gap_eV": 0.24, "onset_of_direct_absorption_at_10_per_μm_eV": 4.7, "direct_absorption_at_589_nm_per_μm": 0, "efficiency_of_an_ideal_solar_cell_0.5_μm_thick_by_direct_absorption_percent": 0.7}, "ground_state": {"method": "r²SCAN", "program": "dft", "energy_above_hull_meV_per_atom": 12, "magnetic_order": "none"}, "notes_on_the_results": {"notes": ["Every transition is moved up by 0.78 eV, which makes the least direct gap 3.51 eV, as in HSE06. The band gap in HSE06 is 3.41 eV, and without phonons nothing is absorbed between the two.", "The transition across r²SCAN's least direct gap, at a point near k = (0.02, 0, 0.28), is weak: its Kane energy 2|p|²/m is 0.02 eV, as a mean over polarisations. The first transition at that point whose mean Kane energy is 1 eV or more lies 2.36 eV higher.", "Some polarisation reaches 1 per μm at 3.59 eV, and at 3.75 eV all of them do, a spread of 0.16 eV. The first polarisation lies at 7° from c and the last nearly perpendicular to the bc plane, 79° apart.", "Up to 11 eV, the mean ε₂, smoothed by 0.1 eV, has peaks of 1.0 at 4.1 eV, 1.4 at 5.0 eV, 4.8 at 6.6 eV and 8.4 at 7.8 eV.", "The mean indices, the absorption, its onsets and the efficiency are from n and k averaged over the three principal polarisations, whose permittivities are the eigenvalues of the complex tensor. The electronic permittivity is the mean of those eigenvalues in the static limit, and so needn't be the mean index squared."]}, "run_times": {"this_property": ["HSE06 single point with band energies (20 atoms, 24 k-points, bands at 7 k-points): 18 s on 16 vCPUs (AMD EPYC).", "r²SCAN single point with independent-particle optics (20 atoms, 40 k-points, 145 bands, k·p interpolation between the k-points): 94 s on 4 vCPUs (Intel Xeon).", "r²SCAN single point with independent-particle optics (20 atoms, 40 k-points, 1 k-point for the optics, 39 empty bands): 15 s on 4 vCPUs (AMD EPYC).", "Together these used 12 vCPU-minutes."]}}